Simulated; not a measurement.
{"formula": "SrAg2MgF6", "space_group": "P2_1/c", "property": "Seebeck coefficient against doping and temperature", "of": {"carriers": "electrons"}, "method": {"name": "Boltzmann equation at a constant relaxation time, on r²SCAN's bands with spin–orbit coupling", "program": "The DFT code and BoltzTraP2 26.3.1", "known_error": "In our only tests with gaps over 1 eV in r²SCAN, on three oxides and TiCoSb, whose gaps reach 2.2 eV, it fell short of all 14 measured coefficients, typically by a third. Our checks add no k-points between the lines that a note describes, so a value can occasionally be off by several times what they show, above all where many bands cross near an edge, as in a supercell."}, "notes": ["Each mass is that of one parabolic band with as many electrons and the same conductivity or Seebeck coefficient.", "The values without an axis are for grains of all orientations side by side. In so low a symmetry the axes are the conductivity's principal ones, which are found anew at each doping and temperature.", "While one sign of carrier conducts, the coefficient depends on how the relaxation time changes with energy, and not on its length. The second set of values has scattering in proportion to the density of states, which in doped crystals missed measurements by more, nearly always falling short, and sometimes had the wrong sign.", "The highest power factor is sought among the dopings of 10¹⁷ to 10²¹ per cm³ that give the coefficient the carriers' own sign, and leave the Fermi level within 0.5 eV of the gap.", "Doping only moves the Fermi level in the static crystal's bands, which is crude at 10²¹ per cm³. Phonon drag and polarons are left out, and whether the crystal can be so doped or so heated isn't calculated.", "The remaining notes are on the crystal's structure and ground state.", "r²SCAN puts Cu's and Ag's filled d levels too high, so such a compound's gap is typically 1 to 2 eV too narrow, and can close."], "caution": "Some of these results are doubtful; see the notes after them.", "values": {"net_doping_per_cm3": [1e+18, 1e+19, 1e+20, 1e+21], "seebeck_coefficient_microvolt_per_K": {"300 K": [-409, -218, -71, null], "600 K": [-499, -303, -128, null], "900 K": [-552, -355, -170, null]}, "seebeck_coefficient_with_scattering_by_density_of_states_microvolt_per_K": {"300 K": [-364, -177, -47, null], "600 K": [-453, -258, -92, null], "900 K": [-504, -308, -129, null]}, "seebeck_coefficient_by_axis_microvolt_per_K": {"best conducting": {"300 K": [-409, -218, -71, null], "600 K": [-499, -303, -128, null], "900 K": [-552, -355, -170, null]}, "second": {"300 K": [-409, -218, -71, null], "600 K": [-499, -303, -128, null], "900 K": [-552, -355, -170, null]}, "third": {"300 K": [-409, -218, -71, null], "600 K": [-499, -303, -128, null], "900 K": [-552, -355, -170, null]}}, "conductivity_over_relaxation_time_1e18_per_ohm_m_s": {"300 K": [0.054, 0.54, 5.2, null], "600 K": [0.053, 0.53, 5.2, null], "900 K": [0.052, 0.52, 5.1, null]}, "conductivity_over_relaxation_time_by_axis_1e18_per_ohm_m_s": {"best conducting": {"300 K": [0.055, 0.55, 5.3, null], "600 K": [0.054, 0.54, 5.2, null], "900 K": [0.053, 0.52, 5.2, null]}, "second": {"300 K": [0.054, 0.54, 5.3, null], "600 K": [0.053, 0.53, 5.2, null], "900 K": [0.052, 0.52, 5.1, null]}, "third": {"300 K": [0.052, 0.52, 5.0, null], "600 K": [0.051, 0.51, 5.0, null], "900 K": [0.05, 0.5, 4.9, null]}}, "fermi_level_above_the_conduction_band_bottom_eV": {"300 K": [-0.06, 0.01, 0.15, null], "600 K": [-0.17, -0.04, 0.13, null], "900 K": [-0.3, -0.12, 0.1, null]}, "conductivity_mass_in_electron_masses": {"300 K": [0.52, 0.53, 0.54, null], "600 K": [0.53, 0.54, 0.55, null], "900 K": [0.55, 0.55, 0.56, null]}, "seebeck_mass_in_electron_masses": {"300 K": [0.52, 0.52, 0.52, null], "600 K": [0.52, 0.52, 0.53, null], "900 K": [0.53, 0.53, 0.53, null]}, "highest_power_factor_over_relaxation_time_1e10_W_per_m_K2_s": {"300 K": 3.0, "600 K": 8.4, "900 K": 15}, "doping_at_that_power_factor_per_cm3": {"300 K": 3e+19, "600 K": 9e+19, "900 K": 2e+20}, "seebeck_coefficient_at_that_power_factor_microvolt_per_K": {"300 K": -131, "600 K": -133, "900 K": -133}, "gap_of_these_bands_eV": 2.6}, "structure": {"cell": {"a": 5.778, "b": 5.971, "c": 10.028, "beta": 124.09}, "sites": [["Ag", "4e", 0.2703, 0.0556, 0.7509], ["Sr", "2a", 0, 0, 0], ["Mg", "2d", 0.5, 0, 0.5], ["F", "4e", 0.1578, 0.0559, 0.2779], ["F", "4e", 0.2839, 0.6774, 0.0599], ["F", "4e", 0.4027, 0.2238, 0.0712]], "relaxed_in": "r²SCAN", "starting_structure": "a calculated one from the Alexandria database"}, "ground_state": {"method": "r²SCAN", "program": "dft", "energy_above_hull_meV_per_atom": 65, "magnetic_order": "none"}, "notes_on_the_results": {"notes": ["The bands have a gap of 2.60 eV, against a gap of 2.68 eV without spin–orbit coupling.", "Within 0.3 eV of their bottom, the conduction bands have minima at Γ (one valley).", "The sums count the calculated bands' states within 1.2 eV of the band edges, with BoltzTraP2's limit on the Fermi function's argument (fd._FD_XMAX) set to 60. For the second set, our script finds the mean squared velocity at each energy in bins of 0.005 meV, on up to eight randomly shifted k-meshes.", "BoltzTraP2 interpolated the bands from 844 k-points that symmetry leaves distinct, and misses further points near the edges by about 1 meV. The crystal's lattice planes lie up to 8.3 Å apart, so each k-point near a band edge was put on a line of 16 across the zone, at right angles to those planes. As a check, the sums were repeated with lines of half as many, and with a Fourier series that is smoother from one line to the next, each time with other random shifts. That changes the given tables of Seebeck coefficients and conductivities by 4% or less, with a coefficient's size taken as at least 86 μV/K and at most 500.", "A null Seebeck coefficient at one doping is where the Fermi level would lie over 0.5 eV beyond the gap, which wasn't calculated."]}, "run_times": {"this_property": ["r²SCAN+SOC single point with band energies, 3 runs (20 atoms, 36 k-points): from 21 s (bands at 42 k-points) to 63 s (bands at 82 k-points) on 16 vCPUs, summing to 2.1 min.", "r²SCAN+SOC single point with band energies, 4 runs (20 atoms, 36 k-points): from 84 s to 4.6 min (both of those: bands at 180 k-points) on 16 vCPUs (Intel Xeon), summing to 12 min.", "BoltzTraP2, band interpolation and Boltzmann transport, 3 runs (20 atoms, 22 bands): from 18 s (425 irreducible k-points) to 30 s (844 irreducible k-points) on 4 vCPUs (AMD EPYC), summing to 72 s.", "BoltzTraP2, band interpolation and search for valleys (20 atoms, 22 bands, 129 irreducible k-points): 5 s on 4 vCPUs (Intel Xeon).", "Together these used 3.9 vCPU-hours."]}}